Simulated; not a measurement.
{"formula": "NbCoNiRu", "space_group": "Pmmm", "property": "relaxed structure and formation energy", "method": {"name": "r²SCAN", "program": "dft", "known_error": "On magnetic metals in our tests, it missed measured formation enthalpies by 0.08 eV per atom and volumes by 2% on average. Its competing phases and elements may have used any of our builds. Put on one zero, their energies agreed within 0.13 meV per atom in nine of ten, but about one magnetic run in fifty ended in another state."}, "notes": ["A learned potential took the relaxation's first steps, and DFT finished it. No distortion of lower symmetry was looked for, except any that an order of spins or orbitals brings, so the crystal may be unstable against one.", "The hull is built from a list of measured and predicted phases of these elements, in the same method. Most of those were relaxed by a learned potential and then loosely by DFT, which in a few left the potential's cell as it was.", "In our tests the cohesive energies of 22 transition metals missed by 0.4 eV per atom on average, and a compound carries its elements' errors in proportion.", "The states at the Fermi level are averaged over about 0.1 eV.", "Our list of phases has no other structure of this formula, so none was compared.", "r²SCAN puts the magnetic metals Cr, Fe and Co too low in energy beside many of their compounds, so one that has been made can seem unstable, most of all where that element is among its competing phases. In our tests, the formation energies of CoSb, Co₂P, Zr₂Co, HfCo₂, FeGe, FeSi and Cr₃Si lay about 0.1 to 0.2 eV per atom above measured ones, but those of Pt's alloys with Cr or Fe (CrPt₃, FePt, FePt₃ and Fe₃Pt) lay about as far below.", "r²SCAN can give a metal moments that are too large, or that the real one lacks, and can choose the wrong order."], "values": {"formation_energy_eV_per_atom": -0.19, "energy_above_hull_meV_per_atom": 27, "cohesive_energy_eV_per_atom": 5.72, "band_gap_eV": 0.0, "states_at_fermi_level_per_eV_per_atom": 0.54, "unenhanced_sommerfeld_coefficient_mJ_per_K2_per_mol_of_atoms": 1.28, "density_g_per_cm3": 9.94, "volume_Å3_per_atom": 13.01, "magnetic_order": "ferromagnetic", "kind_of_order_is_decided_in_this_method": true, "net_moment_μB_per_formula_unit": 1.5, "dimensions_of_bonding": 3, "is_polar": false, "nearest_neighbours_Å": {"Co–Ru": 2.63, "Nb–Ni": 2.63}, "neighbours": {"Nb": "4 Ni at 2.63 Å, 4 Ru at 2.63 Å and 4 Co at 2.66 Å [cuboctahedron]", "Co": "4 Ru at 2.63 Å, 4 Ni at 2.63 Å and 4 Nb at 2.66 Å [cuboctahedron]", "Ni": "4 Nb at 2.63 Å, 4 Co at 2.63 Å and 4 Ru at 2.66 Å [cuboctahedron]", "Ru": "4 Co at 2.63 Å, 4 Nb at 2.63 Å and 4 Ni at 2.66 Å [cuboctahedron]"}, "shortest_distances_of_other_pairs_Å": {"Nb–Nb": 3.68, "Co–Co": 3.68, "Ni–Ni": 3.68, "Ru–Ru": 3.68}, "lowest_mixture_of_other_formulas": [{"formula": "NbNi3", "space_group": "Pmmn", "share_of_atoms": 0.333, "formation_energy_eV_per_atom": -0.281, "structure_is_from": "the Materials Project"}, {"formula": "Nb3Ru5", "space_group": "Pbam", "share_of_atoms": 0.333, "formation_energy_eV_per_atom": -0.292, "structure_is_from": "our own calculations"}, {"formula": "Co", "share_of_atoms": 0.25}, {"formula": "NbRu", "space_group": "Immm", "share_of_atoms": 0.083, "formation_energy_eV_per_atom": -0.309, "structure_is_by_analogy": true}], "energy_above_that_mixture_meV_per_atom": 27}, "structure": {"cell": {"a": 3.767, "b": 3.676, "c": 3.759}, "sites": [["Nb", "1a", 0, 0, 0], ["Co", "1d", 0.5, 0, 0.5], ["Ni", "1g", 0, 0.5, 0.5], ["Ru", "1f", 0.5, 0.5, 0]], "relaxed_in": "r²SCAN", "before_relaxation": {"source": "a calculated one from the Alexandria database", "space_group": "Pmmm", "cell": {"a": 3.73, "b": 3.771, "c": 3.775}, "sites": [["Nb", "1a", 0, 0, 0], ["Co", "1d", 0.5, 0, 0.5], ["Ni", "1g", 0, 0.5, 0.5], ["Ru", "1f", 0.5, 0.5, 0]]}}, "notes_on_the_results": {"notes": ["The formation energy is relative to bcc Nb, ferromagnetic fcc Co (lower in r²SCAN than its usual form), ferromagnetic fcc Ni and hcp Ru."]}, "run_times": {"relaxation_and_ground_state": ["The learned potential PET-OMat, first guess at the structure, which DFT may not use (4 atoms): 8 s on 4 vCPUs (Intel Xeon).", "r²SCAN single point, 17 runs: from 9 s (4 atoms, 588 k-points, light settings) to 21 s (8 atoms, 320 k-points, spin-polarised, light settings) on 4 vCPUs (Intel Xeon), summing to 4.2 min.", "r²SCAN single point, 3 runs (spin-polarised): from 15 s (16 atoms, 160 k-points, light settings) to 57 s (16 atoms, 1,014 k-points) on 16 vCPUs (Intel Xeon), summing to 91 s.", "r²SCAN relaxation, 4 runs (spin-polarised): from 14 s (4 atoms, 686 k-points, 6 steps) to 1.9 min (16 atoms, 1,014 k-points, 5 steps) on 16 vCPUs, summing to 3.0 min.", "r²SCAN single point with band energies (4 atoms, 4,056 k-points, bands at 629 k-points, spin-polarised): 11 s on 16 vCPUs (AMD EPYC).", "Together these used 92 vCPU-minutes."]}}